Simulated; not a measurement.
{"series": "Loss of OEt from M(OEt) as a radical, in the gas", "what_changes": "the central atom, M", "about": "These values are gathered from the members' own records, and the series may have further members that aren't given here. A pair of members is compared in the methods that have both. The methods disagree on it if two put it in opposite orders, each by more than any stated margin, and it's otherwise too close to tell if one is within that margin. Signs are counted likewise. A percentage is null where the mean size is within the margin. Agreement between methods doesn't show that they're right.", "quantities": [{"quantity": "the reaction's enthalpy at 298 K, in kJ/mol", "methods_and_checks": [{"for": ["Li(OEt)", "Ga(OEt)", "In(OEt)"], "about": "Single points, in Gaussian bases, on PBE0-D3(BJ) structures, with shared vibrational and spin–orbit terms. CCSD(T) is in a triple-zeta basis, with MP2's correction to quadruple zeta. A member may never have been made. The check that follows covers only the members that are marked as within it. On 36 measured main-group bond enthalpies (nearly all to H, halogens or alkyls, and none of them to Ga or In), ωB97M-V is off by a mean of 10 kJ/mol (3.1%), and passes the marks that were set beforehand."}, {"for": ["Cu(OEt)", "Ag(OEt)"], "about": "Single points, in Gaussian bases, on PBE0-D3(BJ) structures, with shared vibrational and spin–orbit terms. CCSD(T) is in a triple-zeta basis, with MP2's correction to quadruple zeta. A member may never have been made. The check that follows covers only the members that are marked as within it. On 30 measured transition metals' bond enthalpies (nearly all to F, Cl or methyl, and none of them to Zr or Hf), ωB97M-V is off by a mean of 18 kJ/mol (4.8%), and passes the marks that were set beforehand."}], "members": [{"member": "Li(OEt)", "ωB97M-V": 373.4, "PBE0-D3(BJ)": 345.6, "r²SCAN-D4": 347.8, "ωB97M(2)": 370.0, "CCSD(T)": 380.7}, {"member": "Cu(OEt)", "note": "The DFT code warned of Cu in CCSD(T) (reference not lowest), so that method's value is less sure.", "ωB97M-V": 246.9, "PBE0-D3(BJ)": 224.8, "r²SCAN-D4": 247.6, "ωB97M(2)": 258.3, "CCSD(T)": 266.9}, {"member": "Ag(OEt)", "ωB97M-V": 182.3, "PBE0-D3(BJ)": 157.9, "r²SCAN-D4": 170.2, "ωB97M(2)": 181.8, "CCSD(T)": 185.5}, {"member": "Ga(OEt)", "ωB97M-V": 388.9, "PBE0-D3(BJ)": 377.3, "r²SCAN-D4": 382.2, "ωB97M(2)": 401.4, "CCSD(T)": 400.5}, {"member": "In(OEt)", "note": "In has a degenerate ground state, whose spin–orbit lowering (about 19 kJ/mol to first order) is treated only roughly, and may be missed in part or wholly. Every method shares that error.", "ωB97M-V": 325.9, "PBE0-D3(BJ)": 315.0, "r²SCAN-D4": 319.4, "ωB97M(2)": 337.3, "CCSD(T)": 337.3}], "agreement": {"margin": 4.0, "all methods": {"on_each_member's_sign": {"agree": 5, "disagree": 0}, "on_each_pair's_order": {"agree": 10, "disagree": 0}}, "PBE0-D3(BJ) against ωB97M-V": {"on_each_member's_sign": {"agree": 5, "disagree": 0}, "on_each_pair's_order": {"agree": 10, "disagree": 0}, "mean_difference": -19.4, "mean_absolute_difference_as_percent_of_the_mean_size": 6.4, "mean_absolute_difference_in_changes_between_members_as_percent_of_their_mean_size": 8.6}, "r²SCAN-D4 against ωB97M-V": {"on_each_member's_sign": {"agree": 5, "disagree": 0}, "on_each_pair's_order": {"agree": 10, "disagree": 0}, "mean_difference": -10.0, "mean_absolute_difference_as_percent_of_the_mean_size": 3.4, "mean_absolute_difference_in_changes_between_members_as_percent_of_their_mean_size": 10.8}, "ωB97M(2) against ωB97M-V": {"on_each_member's_sign": {"agree": 5, "disagree": 0}, "on_each_pair's_order": {"agree": 10, "disagree": 0}, "mean_difference": 6.28, "mean_absolute_difference_as_percent_of_the_mean_size": 2.6, "mean_absolute_difference_in_changes_between_members_as_percent_of_their_mean_size": 8.1}, "CCSD(T) against ωB97M-V": {"on_each_member's_sign": {"agree": 5, "disagree": 0}, "on_each_pair's_order": {"agree": 10, "disagree": 0}, "mean_difference": 10.7, "mean_absolute_difference_as_percent_of_the_mean_size": 3.5, "mean_absolute_difference_in_changes_between_members_as_percent_of_their_mean_size": 7.0}}}, {"quantity": "the length of the bond that breaks, in Å", "methods_and_checks": ["Relaxed in PBE0-D3(BJ), in the DFT code. On 33 measured gas-phase bond lengths, PBE0-D3(BJ) is off by a mean of 0.009 Å (0.5%), and passes the marks that were set beforehand."], "members": [{"member": "Li(OEt)", "PBE0-D3(BJ)": 1.583}, {"member": "Cu(OEt)", "PBE0-D3(BJ)": 1.771}, {"member": "Ag(OEt)", "PBE0-D3(BJ)": 2.028}, {"member": "Ga(OEt)", "PBE0-D3(BJ)": 1.79}, {"member": "In(OEt)", "PBE0-D3(BJ)": 2.012}]}]}